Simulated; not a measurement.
{"formula": "BaIn2Si2", "space_group": "Cmcm", "property": "electric field gradients and quadrupole couplings", "method": {"name": "r²SCAN", "program": "dft", "known_error": "In our tests on 74 crystals, 83 quadrupole couplings of various elements lay typically 10% from the measured ones, and within 25% four times in five, though small ones can be far off."}, "notes": ["The gradients are for atoms at rest. Vzz is the tensor's principal value of largest size. A coupling is the size of eQVzz/h, for the isotope's tabulated quadrupole moment Q (Stone, IAEA, INDC(NDS)-0833, 2021).", "Spin–orbit coupling is left out, which can move the gradients at and beside In. In our tests it moved some heavy elements' by next to nothing, and Bi's in Bi₂Se₃ by over half."], "caution": "Some of these results are doubtful; see the notes after them.", "structure": {"cell": {"a": 4.571, "b": 11.275, "c": 10.617}, "sites": [["Ba", "4c", 0, 0.0865, 0.25], ["In", "8f", 0, 0.378, 0.0388], ["Si", "8f", 0, 0.2021, 0.6391]], "relaxed_in": "r²SCAN", "starting_structure": "a calculated one from the Alexandria database"}, "values": {"sites": {"Ba": {"Vzz_1e21_V_per_m2": -4.46, "asymmetry": 0.31, "isotope": "137Ba", "quadrupole_coupling_size_MHz": 25.5, "highest_NQR_line_MHz": 12.9}, "In": {"Vzz_1e21_V_per_m2": 5.28, "asymmetry": 0.09, "Vzz_axis": "at 81° to its shortest bond (to Si)", "isotope": "115In", "quadrupole_coupling_size_MHz": 98.6, "highest_NQR_line_MHz": 16.4}, "Si": {"Vzz_1e21_V_per_m2": -0.41, "asymmetry": 0.22}}}, "ground_state": {"method": "r²SCAN", "program": "dft", "energy_above_hull_meV_per_atom": 64, "magnetic_order": "none"}, "notes_on_the_results": {"notes": ["Among the atoms of In, Vzz lies along 2 different directions.", "By Löwdin's projections, In's p orbital along the axis of Vzz holds 0.63 electrons, and the two across it 0.69 each on average. These counts move charge from anions to cations, so they compare only between sites with like neighbours, and to about 0.03 electron. In our tests an imbalance of under 0.2 electron followed the gradient poorly.", "At Ba and Si, a coarser mesh of k-points may change the gradient by up to a quarter, or by 0.04 × 10²¹ V/m² where it is small."]}, "run_times": {"this_property": ["r²SCAN single point with electric field gradients, 2 runs (10 atoms): 12 s (648 k-points) and 20 s (1,680 k-points) on 16 vCPUs (AMD EPYC).", "r²SCAN single point (10 atoms, 384 k-points): 35 s on 4 vCPUs (AMD EPYC).", "Together these used 11 vCPU-minutes."]}}